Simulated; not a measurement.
{"formula": "Mg2PtAl", "space_group": "P6_3/mmc", "property": "relaxed structure and formation energy", "method": {"name": "r²SCAN", "program": "dft", "known_error": "On alloys and other crystals with few anions or none in our tests, it missed measured formation enthalpies by 0.05 eV per atom and volumes by 1.5% on average. Its competing phases and elements may have used any of our builds. Put on one zero, their energies agreed within 0.13 meV per atom in nine of ten, but about one magnetic run in fifty ended in another state."}, "notes": ["A learned potential took the relaxation's first steps, and DFT finished it. No distortion of lower symmetry was looked for, except any that an order of spins or orbitals brings, so the crystal may be unstable against one.", "The values with spin–orbit coupling rest on a further run, with no atom moved. All the others leave it out.", "The hull is built from a list of measured and predicted phases of these elements, in the same method. Most of those were relaxed by a learned potential and then loosely by DFT, which in a few left the potential's cell as it was.", "In our tests the cohesive energies of 22 transition metals missed by 0.4 eV per atom on average, and a compound carries its elements' errors in proportion.", "The states at the Fermi level are averaged over about 0.1 eV.", "The formation energy is relative to hcp Mg, fcc Pt and fcc Al.", "Our list of phases has no other structure of this formula, so none was compared."], "structure": {"cell": {"a": 4.352, "c": 8.635}, "sites": [["Mg", "4f", "1/3", "2/3", 0.5813], ["Pt", "2c", "1/3", "2/3", 0.25], ["Al", "2b", 0, 0, 0.25]], "relaxed_in": "r²SCAN", "before_relaxation": {"source": "a calculated one from the Open Quantum Materials Database", "space_group": "P6_3/mmc", "cell": {"a": 4.387, "c": 8.629}, "sites": [["Mg", "4f", "1/3", "2/3", 0.5805], ["Pt", "2c", "1/3", "2/3", 0.25], ["Al", "2b", 0, 0, 0.25]]}}, "values": {"formation_energy_eV_per_atom": -0.759, "energy_above_hull_meV_per_atom": 0, "cohesive_energy_eV_per_atom": 3.93, "band_gap_eV": 0.0, "states_at_fermi_level_per_eV_per_atom": 0.27, "unenhanced_sommerfeld_coefficient_mJ_per_K2_per_mol_of_atoms": 0.63, "density_g_per_cm3": 6.35, "volume_Å3_per_atom": 17.7, "magnetic_order": "none", "formation_energy_with_spin_orbit_eV_per_atom": -0.751, "band_gap_with_spin_orbit_eV": 0.0, "states_at_fermi_level_with_spin_orbit_per_eV_per_atom": 0.26, "dimensions_of_bonding": 3, "is_polar": false, "nearest_neighbours_Å": {"Pt–Al": 2.51, "Mg–Pt": 2.86}, "neighbours": {"Mg": "4 Pt (1 at 2.86 and 3 at 2.90 Å), 4 Mg (3 at 2.88 and 1 at 2.91 Å) and 3 Al at 2.90 Å", "Pt": "3 Al at 2.51 Å and 8 Mg (2 at 2.86 and 6 at 2.90 Å)", "Al": "3 Pt at 2.51 Å and 6 Mg at 2.90 Å"}, "lowest_mixture_of_other_formulas": [{"formula": "Mg3Pt", "space_group": "P6_3cm", "share_of_atoms": 0.5, "formation_energy_eV_per_atom": -0.62, "structure_is_from": "the Materials Project"}, {"formula": "MgPtAl2", "space_group": "Cmcm", "share_of_atoms": 0.5, "formation_energy_eV_per_atom": -0.768, "structure_is_from": "Alexandria"}], "energy_above_that_mixture_meV_per_atom": -65}, "notes_on_the_results": {"notes": ["The relaxed crystal is itself among the listed phases, one from OQMD.", "No moments survive from a start with parallel spins."]}, "run_times": {"relaxation_and_ground_state": ["The learned potential PET-MAD, first guess at the structure, which DFT may not use (8 atoms): 15 s on 4 vCPUs (Intel Xeon).", "r²SCAN single point, 4 runs (8 atoms): from 5 s (256 k-points, light settings) to 10 s (726 k-points) on 4 vCPUs (AMD EPYC), summing to 29 s.", "r²SCAN relaxation (8 atoms, 405 k-points, 5 steps): 13 s on 4 vCPUs (AMD EPYC).", "r²SCAN relaxation (8 atoms, 726 k-points, 5 steps): 8 s on 16 vCPUs (AMD EPYC).", "r²SCAN single point with band energies (8 atoms, 405 k-points, bands at 147 k-points): 11 s on 4 vCPUs (AMD EPYC).", "r²SCAN single point with density of states (8 atoms, 196 k-points, 1,568-point k-mesh for the density of states): 11 s on 4 vCPUs (AMD EPYC).", "r²SCAN+SOC single point with density of states (8 atoms, 196 k-points, 1,568-point k-mesh for the density of states): 13 s on 16 vCPUs (AMD EPYC).", "Together these used 11 vCPU-minutes."]}}